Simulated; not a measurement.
{"formula": "Ho2Ni12P7", "space_group": "P-6", "property": "orbital make-up of the electronic states", "method": {"name": "r²SCAN, with Löwdin's projections of the states", "program": "our DFT code", "known_error": "In our tests on 61 crystals, our DFT code and VASP agreed within 0.05 eV on a centre and 1 point on a share nine times in ten, but another choice of orbitals often changes a share by 10 to 60% of itself, and typically moves a centre by 0.1 eV, or by 0.3 for an early metal's d and 0.7 for a metal's p."}, "notes": ["Our DFT code projects the states on free atoms' orbitals, made orthogonal by Löwdin's method, and our own script averages over energy, so counts and shares are approximate.", "A shell's centre is the mean energy of the middle 80% of its filled states, over all its element's atoms, and its marks are the means around their 10% and 90% points. Its count includes its share of the bonds, so a formally empty shell has one too.", "Energies are from the Fermi level, and states are counted down to −12 eV, or −17 for Ho 5d and P 3p. A shell may have gaps between its marks, so its centre is a mean and needn't be a level. Weight in a distant band can pull a mark far out, and the centre too.", "Densities of states are of both spins, and are converged to about 5%, except beside narrow peaks and in dips. Those at the Fermi level are averaged over about 0.1 eV, so beside a steep edge they take in its tail.", "The rest of the states lies in shells that aren't named, such as most elements' outer s, or in no orbital, as between the atoms. Most metals' empty p shells aren't projected on, so their neighbours' counts and shares take in part of that weight.", "The d shell of Ho is wide enough to take in part of the neighbours' states, so its weight in the filled states and at the Fermi level can be too high.", "The remaining notes are on the crystal's structure and ground state.", "Ho is calculated as trivalent, with its 4f electrons held in the core, so their moment and levels are left out. Its PAW file is pslibrary's, regenerated with an added f projector that was set by agreement with VASP."], "structure": {"cell": {"a": 8.964, "c": 3.657}, "sites": [["Ho", "1a", 0, 0, 0], ["Ho", "1d", "1/3", "2/3", 0.5], ["Ni", "3j", 0.1002, 0.395, 0], ["Ni", "3j", 0.3924, 0.2108, 0], ["Ni", "3k", 0.0479, 0.7644, 0.5], ["Ni", "3k", 0.5457, 0.1185, 0.5], ["P", "1e", "2/3", "1/3", 0], ["P", "3j", 0.0743, 0.629, 0], ["P", "3k", 0.2622, 0.0387, 0.5]], "relaxed_in": "r²SCAN", "starting_structure": "a calculated one from the Materials Project"}, "values": {"filled_shells": {"Ho 5d": {"electrons_per_atom": 2.5, "centre_eV": -3.74, "lower_mark_eV": null, "upper_mark_eV": -0.5}, "Ni 3d": {"electrons_per_atom": 8.8, "centre_eV": -2.48, "lower_mark_eV": -4.7, "upper_mark_eV": -0.9}, "P 3p": {"electrons_per_atom": 3.8, "centre_eV": -5.42, "lower_mark_eV": -7.4, "upper_mark_eV": -2.0}}, "states_at_the_fermi_level_per_eV_per_atom": 0.47, "mean_states_per_eV_per_atom_in_ranges_from_the_fermi_level": {"−1.5 to 0 eV": 0.76, "−0.3 to 0 eV": 0.68, "0 to 0.3 eV": 0.36, "0 to 1.5 eV": 0.4}, "shares_at_the_fermi_level_percent": {"Ni 3d": 66, "P 3p": 20, "Ho 5d": 8, "the rest": 6}, "states_at_the_fermi_level_per_eV_per_atom_of_its_element": {"Ho 5d": 0.4, "Ni 3d": 0.54, "P 3p": 0.28}}, "ground_state": {"method": "r²SCAN", "program": "our DFT code", "energy_above_hull_meV_per_atom": 0, "magnetic_order_without_4f_moments": "none"}, "notes_on_the_results": {"notes": ["Part of Ho 5d lies far down, among the s bands, which pull its lower mark down to −10.4 eV, so that isn't given as a value.", "Within 1.5 eV of the Fermi level the density of states, per eV and atom and averaged over about 0.1 eV, is highest (1.34) at −0.90 eV. It stays above half of that from −1.23 to −0.68 eV. Within 1.5 eV of the Fermi level it is lowest (0.34) at +0.65 eV."]}, "run_times": {"this_property": ["Our DFT code, r²SCAN single point with density of states (21 atoms, 250 k-points, 1,458-point k-mesh for the density of states): 99 s on 16 vCPUs (AMD EPYC)."]}}